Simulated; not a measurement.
{"material": "A free film of polar orthorhombic (Pca2₁) HfO2 with (010) faces, 4 layers of cations thick, at its crystal's own lattice, bare", "series": ["A free film of polar orthorhombic (Pca2₁) HfO2 with (010) faces, at its crystal's own lattice, bare. What changes is the thickness.", "A free film of HfO2 with faces that come from the fluorite cube's {100}, 4 layers of cations thick, at its crystal's own lattice, bare. What changes is the phase and its face.", "A free film of a compound in the phase polar orthorhombic (Pca2₁) with (010) faces, 4 layers of cations thick, at its crystal's own lattice, bare. What changes is the compound.", "A free film of polar orthorhombic (Pca2₁) HfO2 with (010) faces, 4 layers of cations thick, bare. What changes is the strain.", "A free film of polar orthorhombic (Pca2₁) HfO2 with (010) faces, 4 layers of cations thick, at its crystal's own lattice, with both faces ended alike. What changes is the ending."], "method": "Plane-wave PAW DFT in VASP 6.6.1, with static nuclei and a 600 eV cutoff, on a neutral periodic film of Hf8O16 with 14 Å of vacuum and a dipole correction. It was cut from the crystal's r²SCAN+rVV10 structure (indexed on a cell of 5.225, 5.015 and 5.038 Å at 90.0°, 90.0° and 90.0°), with a face of 5.038 × 5.225 Å at 90.0°. Energies are on a 2×2 k-mesh that is shifted off Γ. Levels are on a 2×2 one with Γ, which can miss a band's edge, and so are HSE06's energies, as differences from r²SCAN+rVV10's. One-shot HSE06 is HSE06's energy and levels on r²SCAN+rVV10's orbitals, without self-consistency. There is no vibrational energy, substrate or electrode. The learned potential PET-MAD, with an electrostatic term of ours, relaxed 330 arrangements of a face on 2 cuts of the crystal, with the inside held, and then 49 whole films. It also relaxed 28 starts made from the forms that like films take at another thickness or strain, in a smaller cell or in a like compound. With steps from PET-MAD, r²SCAN+rVV10 relaxed 5 structures, and this is the lowest that keeps the phase. The others ended +0.14, +0.30, -1.12 and -1.33 eV from it. No larger cell was searched, and no other phase unless this film or a like one fell into it. Every atom was free, with no symmetry. The other functionals' values are single points on that structure and on its crystal's. By our own marks, a film keeps its phase if at most a twentieth of its middle layers' bonds break, as few are new, and as vectors they lie within 0.35 Å of the crystal's on average. A bond that moves by over 1.2 Å counts as broken.", "known_errors": ["r²SCAN+rVV10's bare surface energies, as means over Wulff shapes, against 17 measured on oxides, nearly all by calorimetry on powders: 28% off on average (our mark is 25%), and 7 are too large in size; the changes between them are 79% off (mark 50%), and 37 of 49 go the right way. This missed our marks. The measurements disagree too: monoclinic ZrO2 has 3.45 J/m² by its heat of solution (Radha et al., 2009), and 1.93 by that of adsorbing water (Drazin and Castro, 2015).", "r²SCAN+rVV10's shifts of the outer atoms, against 18 from diffraction on TiO2, Al2O3, MgO and ZnO: 64% off on average (our mark is 40%), and 12 are too large in size; 16 of 18 have the right sign. This missed our marks.", "The crystals' ionisation energies in HSE06, one-shot or self-consistent, against 9 from photoemission on oxides and GaN: 7% off on average (our mark is 10%), and 3 are too large in size; the changes between them are 71% off (mark 50%), and 24 of 27 go the right way. This missed our marks.", "A search with twice the effort, from another seed, found a lower form, by over 0.02 J/m², in 0 of 40 bare films that keep their phase. The largest gain was 0.00 J/m², or 0% of their mean surface energy.", "The records give the forms so found, but a film with no such start may have missed as much.", "In PBEsol, Quantum ESPRESSO's energies for each area differ from VASP's by 1.1% on average, in 82 of our bare films.", "On average over the 348 of our bare HfO2 films that had both, one-shot HSE06 differs from self-consistent HSE06 by 0.3% in the energy for each area, +0.05 eV (+0.6%) in the ionisation energy and +0.13 eV (+2.5%) in the gap.", "Another code, our DFT code, with its own PAW files, puts the polar, antipolar and tetragonal crystals' r²SCAN+rVV10 energies over the monoclinic's within 2.1 meV per cation of VASP's, and within 3.5%."], "doubts": ["Some of these results are doubtful; see the notes after them."], "thickness_at_the_crystal's_density_nm": 1.0, "r²SCAN+rVV10_phase": "Of the 44 bonds that its middle has as cut, it has broken 0, and it has made 0 new. As vectors they lie 0.16 Å from the crystal's. The coordination there is 6.9. So it keeps its phase. It is only metastable, as another film that was found lies 1.33 eV a cell (167 meV per cation) lower in r²SCAN+rVV10, at the same lattice. Of the 40 bonds that that one's middle has as cut, it has broken 8, and it has made 6 new. As vectors they lie 0.88 Å from the crystal's. The coordination there is 6.2. So it has left its phase, as it was cut. Of the compound's crystals that we calculated, each turned and strained to fit, the nearest to its middle is monoclinic (P2₁/c), with the atoms a root-mean-square 0.20 Å off, and the next is non-polar orthorhombic (Pbcn), at 0.34 Å. That is no close fit.", "energies": {"about": "The film's energy over that of its crystal, for the area of its two faces, so it's their mean.", "surface_energy_J_per_m2": {"r²SCAN+rVV10": 2.313, "r²SCAN": 2.065, "PBEsol": 1.901, "LDA": 2.117, "one-shot HSE06": 1.917, "HSE06": 1.911, "spread_as_percent_of_the_main_value": 18}, "the_compound's_usual_phase": "monoclinic (P2₁/c)", "the_film's_energy_over_that_phase's_crystal_meV_per_cation": {"r²SCAN+rVV10": 994.7, "r²SCAN": 909.8, "PBEsol": 840.7, "LDA": 918.0, "one-shot HSE06": 859.4, "HSE06": 857.5}, "its_own_crystal's_part_of_that_meV_per_cation": {"r²SCAN+rVV10": 44.8, "r²SCAN": 61.7, "PBEsol": 60.0, "LDA": 48.6, "one-shot HSE06": 71.9, "HSE06": 72.4}}, "r²SCAN+rVV10_stress": {"about": "The film's stress beyond its crystal's, as the mean of its two faces. It's positive where a face would shrink, and x is along the cell's first axis.", "surface_stress_N_per_m": {"xx": -2.39, "yy": 1.02, "xy": 0.01}}, "r²SCAN+rVV10_polarisation": {"cations'_mean_shift_against_the_anions_along_x_y_and_the_normal_A": {"in_the_crystal": [-0.287, 0.0, 0.0], "in_the_film's_middle": [-0.31, 0.0, 0.0]}, "about_that_shift": "The film's is the crystal's, plus the mean change in each middle cation's offset from the centre of the 8 anions that are its nearest in the unstrained crystal.", "that_shift_in_the_middle_along_the_crystal's_as_percent_of_it": 108}, "levels_eV": {"the_top's_vacuum_over_the_bottom's": {"r²SCAN+rVV10": 0.0, "r²SCAN": 0.0, "PBEsol": 0.0, "LDA": 0.0, "HSE06": 0.0}, "about_the_edges": "Against the vacuum beside each face. The film's own edges are its last filled and first empty levels, wherever in the film they lie. The crystal's edges are those of the bulk, placed by the mean potential at the middle layers' cations, so they leave out surface states and confinement.", "the_film's_own_edges": {"r²SCAN+rVV10": {"top": {"ionisation_energy": 7.45, "electron_affinity": 3.14}, "bottom": {"ionisation_energy": 7.44, "electron_affinity": 3.14}, "gap": 4.31}, "one-shot HSE06": {"top": {"ionisation_energy": 8.19, "electron_affinity": 2.7}, "bottom": {"ionisation_energy": 8.19, "electron_affinity": 2.7}, "gap": 5.49}, "HSE06": {"top": {"ionisation_energy": 8.17, "electron_affinity": 2.78}, "bottom": {"ionisation_energy": 8.16, "electron_affinity": 2.78}, "gap": 5.39}}, "the_crystal's_edges": {"r²SCAN+rVV10": {"top": {"ionisation_energy": 7.85, "electron_affinity": 2.84}, "bottom": {"ionisation_energy": 7.85, "electron_affinity": 2.84}, "gap": 5.01}, "one-shot HSE06": {"top": {"ionisation_energy": 8.61, "electron_affinity": 2.33}, "bottom": {"ionisation_energy": 8.6, "electron_affinity": 2.33}, "gap": 6.27}, "HSE06": {"top": {"ionisation_energy": 8.6, "electron_affinity": 2.42}, "bottom": {"ionisation_energy": 8.6, "electron_affinity": 2.42}, "gap": 6.18}}}, "r²SCAN+rVV10_structure": {"about": "Coordinations are Hoppe's effective ones, with their weighted bond lengths. An anion's charge is Bader's, with its hydrogens'. A face's anions are those down to 1.2 Å under its outer layer of cations.", "space_group_within_0.05_A": "Pca2_1", "its_cut_leaves_two_like_faces": true, "the_crystal": {"coordination": 6.8, "bond_A": 2.131, "bader_charge_e": 2.66, "anions": ["4 O on 3 cations at 2.10 Å, -1.32 e", "4 O on 4 cations at 2.17 Å, -1.34 e"]}, "layers_of_cations_from_the_top": {"coordination": [5.4, 6.9, 6.9, 5.4], "bond_A": [2.075, 2.131, 2.131, 2.075], "bader_charge_e": [2.57, 2.65, 2.65, 2.57]}, "spacings_between_them_A": [2.243, 2.697, 2.243], "their_changes_from_the_crystal's_percent": [-3.7, 0.4, -3.7], "each_face's_anions_and_any_foreign_ones_inside": {"top": ["2 O on 2 cations at 1.98 Å, -1.23 e", "2 O on 4 cations at 2.21 Å, -1.36 e"], "bottom": ["2 O on 2 cations at 1.98 Å, -1.23 e", "2 O on 4 cations at 2.21 Å, -1.36 e"]}, "cell_A": [[5.038, 0.0, 0.0], [0.0, 5.225, 0.0], [0.0, 0.0, 23.1]], "fractional_positions": {"O": "0.8851 0.6489 0.6980; 0.3851 0.8464 0.6980; 0.9738 0.2276 0.6205; 0.4739 0.2677 0.6205; 0.4868 0.7436 0.5938; 0.9868 0.7516 0.5938; 0.1089 0.3742 0.5180; 0.6089 0.1211 0.5180; 0.6089 0.6211 0.4820; 0.1089 0.8742 0.4820; 0.9868 0.2516 0.4062; 0.4868 0.2436 0.4062; 0.4738 0.7676 0.3795; 0.9738 0.7276 0.3795; 0.3851 0.3464 0.3020; 0.8851 0.1488 0.3020", "Hf": "0.2146 0.5631 0.6555; 0.7146 0.9321 0.6555; 0.2330 0.0436 0.5584; 0.7330 0.4518 0.5584; 0.7330 0.9518 0.4416; 0.2330 0.5436 0.4416; 0.7145 0.4321 0.3445; 0.2145 0.0631 0.3445"}}, "notes_on_the_results": {"doubts": ["Any faces with which it leaves its phase are passed over, so its faces needn't be those that it has at other thicknesses.", "No barrier towards the lower film was calculated, so this one may only rest on a shoulder on the way there."]}, "run_times": ["a crystal's r²SCAN+rVV10 relaxation in VASP, with steps from PET-MAD, 6 runs (12 atoms): 264 to 519 s each on 8 vCPUs (AMD EPYC).", "a search of the faces with the learned potential PET-MAD, 3 runs (24 atoms): 157 to 330 s each on 16 vCPUs (Intel Xeon).", "a film's r²SCAN+rVV10 relaxation in VASP, with steps from PET-MAD, 5 runs (24 atoms): 215 to 304 s each on 16 vCPUs (AMD EPYC).", "relaxations with the learned potential PET-MAD, 5 runs (24 atoms): 18 to 51 s each on 8 vCPUs (AMD EPYC, Intel Xeon).", "a film's single points in VASP, in r²SCAN+rVV10, r²SCAN, PBEsol and the LDA, with Bader's charges by critic2 (24 atoms): 271 s on 16 vCPUs (AMD EPYC).", "a film's one-shot HSE06 single point in VASP, after one in r²SCAN+rVV10 (24 atoms): 139 s on 16 vCPUs (AMD EPYC).", "a film's HSE06 single point in VASP, after one in r²SCAN+rVV10 (24 atoms): 750 s on 16 vCPUs (AMD EPYC).", "a crystal's single points in VASP, in r²SCAN+rVV10, r²SCAN, PBEsol and the LDA, with Bader's charges by critic2, 2 runs (12 atoms): 212 to 257 s each on 8 vCPUs (AMD EPYC).", "a crystal's one-shot HSE06 single point in VASP, after one in r²SCAN+rVV10, 3 runs (12 atoms): 124 to 157 s each on 8 vCPUs (AMD EPYC).", "a crystal's HSE06 single point in VASP, after one in r²SCAN+rVV10 (12 atoms): 361 s on 16 vCPUs (AMD EPYC).", "a crystal's HSE06 single point in VASP, after one in r²SCAN+rVV10, 2 runs (12 atoms): 583 to 599 s each on 32 vCPUs (AMD EPYC).", "a crystal's r²SCAN+rVV10 relaxation in VASP, with steps from PET-MAD, 3 runs (12 to 24 atoms): 415 to 482 s each on 16 vCPUs (AMD EPYC).", "a crystal's single points in VASP, in r²SCAN+rVV10, r²SCAN, PBEsol and the LDA, with Bader's charges by critic2 (12 atoms): 176 s on 16 vCPUs (AMD EPYC)."]}